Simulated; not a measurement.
{"formula": "Ba2SeBr2", "space_group": "R-3m", "property": "refractive index and optical absorption", "method": {"name": "r²SCAN+rVV10 by independent particles, moved to HSE06's gap, without excitons, local fields, phonons or spin–orbit coupling", "program": "dft", "known_error": "In our tests on 54 crystals with direct gaps over 1.2 eV, it missed the refractive index measured below the gap by 3% on average, while Abbe numbers were about a quarter too high, and absorption near the edge was often only half the measured."}, "notes": ["Local fields would lower the index and the absorption most for light polarised perpendicular to its layers. In our tests on four layered semiconductors, that index less the one within the layers was 0.2 to 0.6 too high, so a large birefringence may be half the real one, and a small one many times too small or of the wrong sign.", "Coordinates of k are in the reciprocal axes of the conventional cell.", "The remaining notes are on the crystal's structure and ground state.", "The gap in r²SCAN+rVV10 is typically 20 to 30% too narrow, by our tests."], "caution": "Some of these results are doubtful; see the notes after them.", "structure": {"cell": {"a": 4.791, "c": 29.468}, "sites": [["Ba", "6c", 0, 0, 0.3968], ["Se", "3a", 0, 0, 0], ["Br", "6c", 0, 0, 0.2157]], "relaxed_in": "r²SCAN+rVV10", "starting_structure": "a calculated one from the Alexandria database"}, "values": {"refractive_index_at_long_wavelengths": 1.91, "electronic_permittivity": 3.63, "refractive_index_at_589_nm": 1.97, "refractive_index_at_589_nm_by_polarisation": {"across c": 1.98, "along c": 1.93}, "birefringence_at_long_wavelengths": 0.048, "birefringence_at_589_nm": 0.056, "abbe_number": 21, "onset_of_direct_absorption_at_1_per_μm_eV": 4.26, "onset_above_band_gap_eV": 0.2, "onset_of_direct_absorption_at_10_per_μm_eV": 4.33, "direct_absorption_at_589_nm_per_μm": 0, "efficiency_of_an_ideal_solar_cell_0.5_μm_thick_by_direct_absorption_percent": 0.0}, "ground_state": {"method": "r²SCAN+rVV10", "program": "dft", "energy_above_hull_meV_per_atom": 98, "magnetic_order": "none"}, "notes_on_the_results": {"notes": ["Every transition is moved up by 0.60 eV, which makes the least direct gap 4.26 eV, as in HSE06. The band gap in HSE06 is 4.07 eV, and without phonons nothing is absorbed between the two.", "The transition across r²SCAN+rVV10's least direct gap, at the zone-boundary point k = (0, 0.5, 1), is allowed: its Kane energy 2|p|²/m is 1.52 eV, as a mean over polarisations (2.3 across c and 0.00 along c).", "The polarisations' onsets lie close together: their spread, from where one reaches 1 per μm to where all do, is 0.02 eV.", "Up to 11 eV, the mean ε₂, smoothed by 0.1 eV, has peaks of 2.7 at 5.0 eV, 7.2 at 7.6 eV and 2.7 at 9.9 eV.", "Spin–orbit coupling, which is left out, narrows the least direct gap by 0.11 eV, and may move the onsets by as much.", "The onsets share the error of HSE06's gap. In our tests on crystals other than halides to which it gave 4 to 6 eV, HSE06 missed 14 measured band gaps by 0.4 eV on average, nearly always too narrow, and 28 edges of absorption by as much, either way."]}, "run_times": {"this_property": ["HSE06 single point (5 atoms, 32 k-points): 8 s on 16 vCPUs (Intel Xeon).", "r²SCAN+rVV10 single point with independent-particle optics (5 atoms, 100 k-points, 69 bands, k·p interpolation between the k-points): 43 s on 4 vCPUs (Intel Xeon).", "r²SCAN+rVV10 single point with independent-particle optics (5 atoms, 100 k-points, 1 k-point for the optics, 26 empty bands): 20 s on 4 vCPUs (Intel Xeon).", "Together these used 6.3 vCPU-minutes."]}}